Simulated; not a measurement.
{"formula": "Pb2CdOsO6", "space_group": "P2_1/c", "property": "relaxed structure and formation energy", "method": {"name": "r²SCAN", "program": "dft", "known_error": "On oxides and halides in our tests, it missed measured formation enthalpies by 0.07 eV per atom and volumes by 1% on average. Its competing phases and elements may have used any of our builds. Put on one zero, their energies agreed within 0.13 meV per atom in nine of ten, but about one magnetic run in fifty ended in another state."}, "notes": ["A learned potential took the relaxation's first steps, and DFT finished it. No distortion of lower symmetry was looked for, except any that an order of spins or orbitals brings, so the crystal may be unstable against one.", "The values with spin–orbit coupling rest on a further run, with no atom moved and the spins started along c. All the others leave it out. In our tests on four compounds of Pb, formation energies lay 0.12 eV per atom below measured enthalpies on average without the coupling, and 0.03 below with it.", "The hull is built from a list of measured and predicted phases of these elements, in the same method. Most of those were relaxed by a learned potential and then loosely by DFT, which in a few left the potential's cell as it was.", "In our tests the cohesive energies of 22 transition metals missed by 0.4 eV per atom on average, and a compound carries its elements' errors in proportion.", "Without spin–orbit coupling, which lowers free atoms of Tl, Pb, Bi and Po, the cohesive energy is too high.", "The states at the Fermi level are averaged over about 0.1 eV.", "A label such as O1 counts that element's sites, in the structure's order.", "The formation energy is relative to fcc Pb, hcp Cd, hcp Os and O₂ molecules.", "Our list of phases has no other structure of this formula, so none was compared.", "Without a U, r²SCAN can turn an insulating oxide or halide with moments into a metal.", "The magnetic orders were compared without spin–orbit coupling, which is strong on Os, and can change which is lowest.", "r²SCAN can give a metal moments that are too large, or that the real one lacks, and can choose the wrong order."], "values": {"formation_energy_eV_per_atom": -1.225, "energy_above_hull_meV_per_atom": 0, "cohesive_energy_eV_per_atom": 4.41, "band_gap_eV": 0.0, "states_at_fermi_level_per_eV_per_atom": 0.19, "unenhanced_sommerfeld_coefficient_mJ_per_K2_per_mol_of_atoms": 0.44, "density_g_per_cm3": 9.86, "volume_Å3_per_atom": 13.69, "magnetic_order": "ferromagnetic", "kind_of_order_is_decided_in_this_method": true, "net_moment_μB_per_formula_unit": 2.0, "formation_energy_with_spin_orbit_eV_per_atom": -1.163, "band_gap_with_spin_orbit_eV": 0.0, "states_at_fermi_level_with_spin_orbit_per_eV_per_atom": 0.19, "dimensions_of_bonding": 3, "is_polar": false, "nearest_neighbours_Å": {"Os–O": 1.93, "Cd–O": 2.29, "Pb–O": 2.42}, "neighbours": {"Pb": "8 O at 2.42 to 2.96 Å [1 more O at 3.36 Å]", "Cd": "6 O (2 at 2.29, 2 at 2.30 and 2 at 2.33 Å) [CdO₆ octahedron, angles 85 to 95°]", "Os": "6 O (4 at 1.93 and 2 at 1.94 Å) [OsO₆ octahedron]", "O1": "1 Os at 1.93 Å, 1 Cd at 2.29 Å and 3 Pb (1 at 2.46, 1 at 2.76 and 1 at 2.87 Å)", "O2": "1 Os at 1.93 Å, 1 Cd at 2.33 Å and 3 Pb (1 at 2.50, 1 at 2.74 and 1 at 2.96 Å)", "O3": "1 Os at 1.94 Å, 1 Cd at 2.30 Å and 2 Pb at 2.42 and 2.55 Å"}, "shortest_distances_of_other_pairs_Å": {"Pb–Cd": 3.36, "Pb–Os": 3.42}, "lowest_mixture_of_other_formulas": [{"formula": "Pb14Os10O39", "space_group": "Amm2", "share_of_atoms": 0.63, "formation_energy_eV_per_atom": -1.251, "structure_is_by_analogy": true}, {"formula": "PbCd2O4", "space_group": "Pbam", "share_of_atoms": 0.35, "formation_energy_eV_per_atom": -1.175, "structure_is_from": "the Materials Project"}, {"formula": "PbO", "space_group": "P4/nmm", "share_of_atoms": 0.02, "formation_energy_eV_per_atom": -1.248, "structure_is_from": "the Materials Project"}], "energy_above_that_mixture_meV_per_atom": -1}, "structure": {"cell": {"a": 5.691, "b": 5.895, "c": 9.922, "beta": 124.65}, "sites": [["Pb", "4e", 0.2381, 0.0409, 0.7446], ["Cd", "2a", 0, 0, 0], ["Os", "2d", 0.5, 0, 0.5], ["O", "4e", 0.184, 0.1801, 0.4624], ["O", "4e", 0.2689, 0.7324, 0.447], ["O", "4e", 0.3627, 0.0393, 0.2722]], "relaxed_in": "r²SCAN", "before_relaxation": {"source": "a calculated one from the Alexandria database", "space_group": "P2_1/c", "cell": {"a": 5.749, "b": 6.005, "c": 10.026, "beta": 124.54}, "sites": [["Pb", "4e", 0.2352, 0.0436, 0.7427], ["Cd", "2a", 0, 0, 0], ["Os", "2d", 0.5, 0, 0.5], ["O", "4e", 0.1816, 0.177, 0.4626], ["O", "4e", 0.2672, 0.7342, 0.4423], ["O", "4e", 0.3677, 0.0451, 0.2731]]}}, "notes_on_the_results": {"notes": ["Through its 8 O, Pb shares faces with 1 Cd and 1 Os, edges with 4 Pb, 2 Cd and 2 Os, and corners with 6 Pb, 1 Cd and 1 Os. Through its 6 O, Cd shares faces with 2 Pb, edges with 4 Pb, and corners with 2 Pb and 6 Os. Through its 6 O, Os shares faces with 2 Pb, edges with 4 Pb, and corners with 2 Pb and 6 Cd.", "It has no gap, as the valence and conduction bands overlap, by at least 0.45 eV.", "With spin–orbit coupling it has no gap, as the valence and conduction bands, of both spins together, overlap by at least 0.34 eV. Without it there is none, as they overlap by at least 0.45 eV. The two overlaps come from different k-points, so a change in them needn't all be the coupling's."]}, "run_times": {"relaxation_and_ground_state": ["The learned potential PET-MAD, first guess at the structure, which DFT may not use (20 atoms): 12 s on 4 vCPUs (AMD EPYC).", "r²SCAN single point, 2 runs (20 atoms): 26 s (96 k-points, light settings) and 27 s (36 k-points, spin-polarised) on 4 vCPUs (Intel Xeon).", "r²SCAN single point, 17 runs (spin-polarised): from 16 s (20 atoms, 96 k-points, light settings) to 11 min (80 atoms, 144 k-points) on 16 vCPUs, summing to 24 min.", "r²SCAN relaxation, 4 runs (spin-polarised): from 68 s (20 atoms, 150 k-points, 7 steps) to 3.5 min (80 atoms, 42 k-points, 6 steps) on 16 vCPUs (Intel Xeon), summing to 9.5 min.", "r²SCAN single point with band energies, 4 runs (20 atoms, 576 k-points, spin-polarised): from 30 s (bands at 35 k-points) to 2.2 min (bands at 256 k-points) on 16 vCPUs, summing to 5.9 min.", "r²SCAN single point with density of states (20 atoms, 80 k-points, 640-point k-mesh for the density of states, spin-polarised): 34 s on 16 vCPUs (Intel Xeon).", "r²SCAN+SOC single point with density of states (20 atoms, 80 k-points, 640-point k-mesh for the density of states): 59 s on 16 vCPUs (AMD EPYC).", "r²SCAN+SOC single point with band energies (20 atoms, 80 k-points, bands at 18 k-points): 60 s on 16 vCPUs (Intel Xeon).", "Together these used 11 vCPU-hours."]}}